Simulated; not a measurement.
{"formula": "Ag6CrF12", "space_group": "R-3", "property": "Bader charges", "method": {"name": "r²SCAN, with Bader's analysis of the density", "program": "our DFT code", "known_error": "In our tests on over 100 crystals, our DFT code's and VASP's mean charges of an element differed by 0.01 e in the median, and by about 0.3 e at most, in perchlorates, where our DFT code's match a calculation with all the electrons."}, "notes": ["A Bader charge is not an oxidation state: in a salt it's usually smaller, and in an alloy it also counts how the atoms share the space.", "Our own script averages the atoms' charges, and gives any maximum of the density on a bond between two like atoms of a non-metal or metalloid to those atoms.", "Electrons between the atoms, as in an electride, count as an atom's unless the density has a maximum there.", "The remaining notes are on the crystal's structure and ground state.", "Without a U, r²SCAN can turn an insulating oxide or halide with moments into a metal.", "r²SCAN can give a metal moments that are too large, or that the real one lacks, and can choose the wrong order."], "caution": "The crystal's structure or ground state is in some doubt; see the notes after the results.", "structure": {"cell": {"a": 9.935, "c": 9.559}, "sites": [["Ag", "18f", 0.0439, 0.2529, 0.6555], ["Cr", "3a", 0, 0, 0], ["F", "18f", 0.02, 0.2286, 0.3974], ["F", "18f", 0.0451, 0.176, 0.8921]], "relaxed_in": "r²SCAN", "starting_structure": "a calculated one from the Alexandria database"}, "values": {"mean_charges_e": {"Ag": 1.04, "Cr": 2.13, "F": -0.7}, "mean_basin_volumes_Å3": {"Ag": 17.5, "Cr": 7.1, "F": 13.3}}, "ground_state": {"method": "r²SCAN", "program": "our DFT code", "energy_above_hull_meV_per_atom": 0, "magnetic_order": "ferrimagnetic"}, "notes_on_the_results": {"notes": ["The remaining notes are on the crystal's structure and ground state.", "A non-collinear magnetic order, of which none was calculated, is likely to be lower."]}, "run_times": {"this_property": ["Our DFT code, r²SCAN single point with Bader charges (19 atoms, 432 k-points, spin-polarised): 68 s on 16 vCPUs (AMD EPYC)."]}}